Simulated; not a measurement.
{"series": "Core levels of the products of the adsorption of the compounds MCl3 on bare TiN(100)", "what_changes": "the central atom M", "about": "These values are gathered from the members' own records, and the series may have further members that aren't given here. A pair of members is compared in the methods that have both. The methods disagree on it if two put it in opposite orders, each by more than any stated margin, and it's otherwise too close to tell if one is within that margin. Signs are counted likewise. A percentage is null where the mean size is within the margin. Agreement between methods doesn't show that they're right.", "quantities": [{"quantity": "Cl 2p3/2 binding energy from the Fermi level, in eV", "methods_and_checks": ["Plane-wave PAW DFT in VASP 6.6.1, as the difference of total energies with and without a core hole, corrected on a surface for the hole's periodic images. Each functional takes the same structure, which r²SCAN+rVV10 in our DFT code relaxed, mostly from a learned potential's proposal. Each element's binding energies are tied to one measured line, so the functionals' agreement on their size shows little, and it's their changes between members that test them. The runs have a frozen core, and on our test molecules r²SCAN's 2p shifts of Al, Si, P and S were on average 6 to 7% larger than all-electron PySCF's, by up to 0.6 eV, and some metals' were off by as large a share or more. A small shift whose initial- and final-state parts nearly cancel can be off by a larger one. A member with unlike atoms of an element gives the sort that its note names. Unless the quantity names an element, that atom can be of another element from one member to the next, as the one that binds comes first. Outside metals each face has its own zero, its vacuum level, so a change of binding energy between faces includes that of their potentials, and spectra wouldn't show it as it stands. Members can differ in their site and coverage, and their own records have the known errors."], "members": [{"member": "PCl3", "note": "2p3/2 of Cl, bonded to Ti of the surface; its sort is unchecked against measurements", "r²SCAN": 198.02, "RPBE": 198.0, "PBEsol": 198.0}, {"member": "GaCl3", "note": "2p3/2 of Cl in ClGa, bonded to Ga, and to Ti of the surface; its sort is unchecked against measurements", "r²SCAN": 198.64, "RPBE": 198.59, "PBEsol": 198.57}], "agreement": {"margin": 0.1, "all methods": {"on_each_member's_sign": {"agree": 2, "disagree": 0}, "on_each_pair's_order": {"agree": 1, "disagree": 0}}, "RPBE against r²SCAN": {"on_each_member's_sign": {"agree": 2, "disagree": 0}, "on_each_pair's_order": {"agree": 1, "disagree": 0}, "mean_difference": -0.035, "mean_absolute_difference_as_percent_of_the_mean_size": 0.0, "mean_absolute_difference_in_changes_between_members_as_percent_of_their_mean_size": 4.8}, "PBEsol against r²SCAN": {"on_each_member's_sign": {"agree": 2, "disagree": 0}, "on_each_pair's_order": {"agree": 1, "disagree": 0}, "mean_difference": -0.045, "mean_absolute_difference_as_percent_of_the_mean_size": 0.0, "mean_absolute_difference_in_changes_between_members_as_percent_of_their_mean_size": 8.1}}}, {"quantity": "shift from the substrate's own line, of a surface atom that the species has changed, in eV", "methods_and_checks": ["Plane-wave PAW DFT in VASP 6.6.1, as the difference of total energies with and without a core hole, corrected on a surface for the hole's periodic images. Each functional takes the same structure, which r²SCAN+rVV10 in our DFT code relaxed, mostly from a learned potential's proposal. Each element's binding energies are tied to one measured line, so the functionals' agreement on their size shows little, and it's their changes between members that test them. The runs have a frozen core, and on our test molecules r²SCAN's 2p shifts of Al, Si, P and S were on average 6 to 7% larger than all-electron PySCF's, by up to 0.6 eV, and some metals' were off by as large a share or more. A small shift whose initial- and final-state parts nearly cancel can be off by a larger one. A member with unlike atoms of an element gives the sort that its note names. Unless the quantity names an element, that atom can be of another element from one member to the next, as the one that binds comes first. Outside metals each face has its own zero, its vacuum level, so a change of binding energy between faces includes that of their potentials, and spectra wouldn't show it as it stands. Members can differ in their site and coverage, and their own records have the known errors."], "members": [{"member": "PCl3", "note": "2p3/2 of surface Ti bonded to 5 N, and to Cl of the species; its sort is unchecked against measurements", "r²SCAN": 0.22, "RPBE": 0.18, "PBEsol": 0.17}, {"member": "GaCl3", "note": "2p3/2 of surface Ti bonded to 5 N, and to Cl of the species; its sort is unchecked against measurements", "r²SCAN": 0.4, "RPBE": 0.33, "PBEsol": 0.33}], "agreement": {"margin": 0.1, "all methods": {"on_each_member's_sign": {"agree": 2, "disagree": 0}, "on_each_pair's_order": {"agree": 1, "disagree": 0}}, "RPBE against r²SCAN": {"on_each_member's_sign": {"agree": 2, "disagree": 0}, "on_each_pair's_order": {"agree": 1, "disagree": 0}, "mean_difference": -0.055, "mean_absolute_difference_as_percent_of_the_mean_size": 17.7, "mean_absolute_difference_in_changes_between_members_as_percent_of_their_mean_size": 16.7}, "PBEsol against r²SCAN": {"on_each_member's_sign": {"agree": 2, "disagree": 0}, "on_each_pair's_order": {"agree": 1, "disagree": 0}, "mean_difference": -0.06, "mean_absolute_difference_as_percent_of_the_mean_size": 19.4, "mean_absolute_difference_in_changes_between_members_as_percent_of_their_mean_size": 11.1}}}]}